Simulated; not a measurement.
{"formula": "Cs2AlF6", "space_group": "Fm-3m", "property": "relaxed structure and formation energy", "method": {"name": "r²SCAN", "program": "dft", "known_error": "On oxides and halides in our tests, it missed measured formation enthalpies by 0.07 eV per atom and volumes by 1% on average. Its competing phases and elements may have used any of our builds. Put on one zero, their energies agreed within 0.13 meV per atom in nine of ten, but about one magnetic run in fifty ended in another state."}, "notes": ["The hull is built from a list of measured and predicted phases of these elements, in the same method. Most of those were relaxed by a learned potential and then loosely by DFT, which in a few left the potential's cell as it was.", "The formation energy is relative to bcc Cs, fcc Al and F₂ molecules.", "Our list of phases has no other structure of this formula, so none was compared.", "By the formula's charges, its anions' p bands have holes, which r²SCAN tends to spread too far. A real crystal would probably trap those, on single anions or between two, and so have a wider gap.", "r²SCAN can choose the wrong magnetic order, or give one to a crystal that really has none."], "caution": "Some of these results are doubtful; see the notes after them.", "values": {"formation_energy_eV_per_atom": -3.082, "energy_above_hull_meV_per_atom": 47, "cohesive_energy_eV_per_atom": 4.22, "band_gap_eV": 0.12, "gap_is_direct": false, "least_direct_gap_eV": 0.14, "density_g_per_cm3": 3.75, "volume_Å3_per_atom": 20.02, "magnetic_order": "ferromagnetic", "kind_of_order_is_decided_in_this_method": false, "net_moment_μB_per_formula_unit": 1.0, "dimensions_of_bonding": 3, "is_polar": false, "nearest_neighbours_Å": {"Al–F": 1.8, "Cs–F": 3.2}, "neighbours": {"Cs": "12 F at 3.20 Å [distorted CsF₁₂ cuboctahedron]", "Al": "6 F at 1.80 Å [AlF₆ octahedron]", "F": "1 Al at 1.80 Å and 4 Cs at 3.20 Å"}, "shortest_distances_of_other_pairs_Å": {"Cs–Al": 3.88}, "lowest_mixture_of_other_formulas": [{"formula": "Cs3Al2F9", "space_group": "P6_3/mmc", "share_of_atoms": 0.778, "formation_energy_eV_per_atom": -3.572}, {"formula": "CsF3", "space_group": "R-3m", "share_of_atoms": 0.222, "formation_energy_eV_per_atom": -1.58, "structure_is_from": "our own calculations"}], "energy_above_that_mixture_meV_per_atom": 47}, "structure": {"cell": {"a": 8.966}, "sites": [["Cs", "8c", 0.25, 0.25, 0.25], ["Al", "4a", 0, 0, 0], ["F", "24e", 0.2004, 0, 0]], "relaxed_in": "r²SCAN", "before_relaxation": {"source": "a calculated one, made by putting other elements into a structure from the Materials Project or the Crystallography Open Database and relaxing it with the learned potential PET-OMat", "space_group": "I4/mmm", "cell": {"a": 6.418, "c": 9.276}, "sites": [["Cs", "4d", 0, 0.5, 0.25], ["Al", "2a", 0, 0, 0], ["F", "4e", 0, 0, 0.1963], ["F", "8h", 0.2005, 0.2005, 0]]}}, "notes_on_the_results": {"notes": ["DFT reaches this structure both by itself and after a learned potential has taken the relaxation's first steps. No distortion of lower symmetry was looked for, except any that an order of spins or orbitals brings, so the crystal may be unstable against one.", "The crystal's relaxation began in space group I4/mmm with 9 atoms in the primitive cell, and ended within 0.03 Å of the higher symmetry of space group Fm-3m.", "The relaxed crystal is itself among the listed phases, one from Alexandria.", "The magnetic order is undecided, since the lowest states are too close to rank with confidence.", "A distortion to a lower symmetry strains the crystal by up to 1.0% and shifts atoms by up to 0.01 Å, which is averaged out in the structure that is given.", "The band gap is indirect, from Γ to a point near k = (0.98, 0.5, 0.02). Both edges of the gap belong to the minority spin. The least direct gap within one spin lies at L. Here k is in the reciprocal axes of the conventional cell."]}, "run_times": {"relaxation_and_ground_state": ["r²SCAN single point, 12 runs: from 5 s (9 atoms, 5×5×5 k-mesh, light settings) to 42 s (18 atoms, 64 k-points, spin-polarised, light settings) on 4 vCPUs (Intel Xeon), summing to 3.9 min.", "r²SCAN single point, 6 runs (spin-polarised): from 6 s to 11 s (both of those: 18 atoms, 64 k-points, light settings) on 16 vCPUs, summing to 49 s.", "r²SCAN relaxation, 6 runs (spin-polarised): from 10 s (18 atoms, 64 k-points, 6 steps) to 47 s (18 atoms, 256 k-points, 2 steps) on 16 vCPUs, summing to 2.2 min.", "r²SCAN relaxation, 2 runs (9 atoms): 14 s (75 k-points, spin-polarised, 4 steps) and 16 s (200 k-points, 5 steps) on 4 vCPUs (Intel Xeon).", "r²SCAN single point with band energies, 2 runs (9 atoms, 6×6×6 k-mesh, spin-polarised): 15 s (bands at 39 k-points) and 25 s (bands at 173 k-points) on 16 vCPUs (Intel Xeon).", "Together these used 76 vCPU-minutes."]}}